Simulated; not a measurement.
{"formula": "Cu2CdO4", "space_group": "I4_1/amd", "property": "Seebeck coefficient against doping and temperature", "of": {"carriers": "electrons"}, "method": {"name": "Boltzmann equation at a constant relaxation time, on r²SCAN's bands with spin–orbit coupling", "program": "The DFT code and BoltzTraP2 26.3.1", "known_error": "In our tests on 18 doped crystals with gaps under 1 eV in r²SCAN, it missed 76 measured coefficients by 24 μV/K in the median, and nine in ten by under 100."}, "notes": ["BoltzTraP2 interpolated the bands from 139 k-points that symmetry leaves distinct, and misses further points near the edges by about 2 meV.", "Each mass is that of one parabolic band with as many electrons and the same conductivity or Seebeck coefficient. Those are of the electrons alone, and count the undoped crystal's own among them.", "While one sign of carrier conducts, the coefficient depends on how the relaxation time changes with energy, and not on its length. The second set of values has scattering in proportion to the density of states, which in doped crystals missed measurements by more, nearly always falling short, and sometimes had the wrong sign.", "Doping only moves the Fermi level in the static crystal's bands, which is crude at 10²¹ per cm³. Phonon drag and polarons are left out, and whether the crystal can be so doped or so heated isn't calculated.", "The remaining notes are on the crystal's structure and ground state.", "The gap of an oxide of Zn, Cd, In or tetravalent Sn in r²SCAN is often half the real one."], "caution": "Some of these results are doubtful; see the notes after them.", "structure": {"origin_choice": 2, "cell": {"a": 5.452, "c": 11.532}, "sites": [["Cu", "8c", 0, 0, 0], ["Cd", "4b", 0, 0.25, 0.375], ["O", "16h", 0, 0.0279, 0.7609]], "relaxed_in": "r²SCAN", "starting_structure": "a calculated one from the Alexandria database"}, "values": {"net_doping_per_cm3": [1e+18, 1e+19, 1e+20, 1e+21], "seebeck_coefficient_microvolt_per_K": {"300 K": [-682, -483, -285, -99], "600 K": [-651, -556, -360, -171], "900 K": [-297, -403, -401, -214]}, "seebeck_coefficient_with_scattering_by_density_of_states_microvolt_per_K": {"300 K": [-667, -468, -269, -70], "600 K": [-680, -522, -324, -130], "900 K": [-452, -469, -362, -171]}, "seebeck_coefficient_by_axis_microvolt_per_K": {"a": {"300 K": [-682, -484, -285, -99], "600 K": [-685, -557, -360, -171], "900 K": [-387, -455, -403, -214]}, "c": {"300 K": [-624, -426, -231, -81], "600 K": [532, -453, -315, -136], "900 K": [612, 575, -133, -165]}}, "conductivity_over_relaxation_time_1e18_per_ohm_m_s": {"300 K": [0.018, 0.18, 1.8, 19], "600 K": [0.023, 0.19, 1.9, 19], "900 K": [0.28, 0.36, 1.9, 18]}, "conductivity_over_relaxation_time_by_axis_1e18_per_ohm_m_s": {"a": {"300 K": [0.027, 0.27, 2.7, 28], "600 K": [0.034, 0.28, 2.8, 28], "900 K": [0.38, 0.51, 2.8, 27]}, "c": {"300 K": [0.00066, 0.0065, 0.061, 0.4], "600 K": [0.0019, 0.0047, 0.044, 0.36], "900 K": [0.075, 0.054, 0.043, 0.31]}}, "undoped_seebeck_coefficient_microvolt_per_K": {"600 K": -364, "900 K": -280}, "undoped_seebeck_coefficient_with_scattering_by_density_of_states_microvolt_per_K": {"600 K": -628, "900 K": -447}, "undoped_seebeck_coefficient_by_axis_microvolt_per_K": {"a": {"600 K": -508, "900 K": -374}, "c": {"600 K": 825, "900 K": 614}}, "undoped_conductivity_over_relaxation_time_1e18_per_ohm_m_s": {"600 K": 0.012, "900 K": 0.27}, "undoped_conductivity_over_relaxation_time_by_axis_1e18_per_ohm_m_s": {"a": {"600 K": 0.016, "900 K": 0.37}, "c": {"600 K": 0.0038, "900 K": 0.078}}, "undoped_carriers_of_each_sign_per_cm3": {"600 K": 4.6e+17, "900 K": 1.1e+19}, "fermi_level_above_the_conduction_band_bottom_eV": {"300 K": [-0.15, -0.09, -0.03, 0.07], "600 K": [-0.33, -0.22, -0.1, 0.05], "900 K": [-0.36, -0.33, -0.19, 0.01]}, "conductivity_mass_in_electron_masses": {"300 K": [1.5, 1.5, 1.5, 1.5], "600 K": [1.5, 1.5, 1.5, 1.5], "900 K": [1.5, 1.5, 1.5, 1.6]}, "seebeck_mass_in_electron_masses": {"300 K": [4.3, 4.3, 4.2, 3.5], "600 K": [3.8, 3.8, 3.8, 3.7], "900 K": [3.7, 3.7, 3.7, 3.6]}, "highest_power_factor_over_relaxation_time_1e10_W_per_m_K2_s": {"300 K": 21, "600 K": 55, "900 K": 82}, "doping_at_that_power_factor_per_cm3": {"300 K": 4e+20, "600 K": 1e+21, "900 K": 1e+21}, "seebeck_coefficient_at_that_power_factor_microvolt_per_K": {"300 K": -160, "600 K": -171, "900 K": -214}, "gap_of_these_bands_eV": 0.8}, "ground_state": {"method": "r²SCAN", "program": "dft", "energy_above_hull_meV_per_atom": 76, "magnetic_order": "none"}, "notes_on_the_results": {"notes": ["The undoped crystal's own electrons and holes change the coefficient by 10 μV/K or more up to 10¹⁸ per cm³ at 600 K and up to 10¹⁹ at 900 K, and the second set's often at heavier doping and lower temperature too. Those values hang on the gap, and on giving electrons and holes the same relaxation time. r²SCAN usually makes a gap too narrow. HSE06 gives these bands a gap of 2.40 eV.", "The bands have a gap of 0.80 eV, against a gap of 0.80 eV without spin–orbit coupling.", "Within 0.3 eV of their bottom, the conduction bands have minima at the zone-boundary point k = (0.5, 0.5, 0.5) (one valley, shared by 2 bands) and at the zone-boundary point k = (0.5, 0.5, 0.5) (one valley, shared by 2 bands, 0.13 eV higher). Here k is in the reciprocal axes of the conventional cell. Valleys with a barrier of under 15 meV between them count as one.", "The undoped values hang on the gap, and the coefficient above all on the assumption that electrons and holes have the same relaxation time. At 300 K the gap is too wide for the sums to give them.", "The values without an axis are for grains of all orientations side by side. It can conduct under 5% as well along c as it does at best, so the coefficient there is of little use, and a few carriers of the other sign can set it.", "The highest power factor is sought among the dopings of 10¹⁷ to 10²¹ per cm³ that give the coefficient the carriers' own sign, and leave the Fermi level within 0.5 eV of the gap. At 600 and 900 K it is still rising at one of those limits.", "The remaining notes are on the crystal's structure and ground state.", "The crystal lies 76 meV per atom above another structure of this formula, one from the Materials Project in space group I4_1/a."]}, "run_times": {"this_property": ["r²SCAN+SOC single point with band energies, 3 runs (14 atoms, 147 k-points): from 14 s (bands at 19 k-points) to 31 s (bands at 130 k-points) on 16 vCPUs (AMD EPYC), summing to 60 s.", "BoltzTraP2, band interpolation and Boltzmann transport (14 atoms, 12 bands, 139 irreducible k-points): 6 s on 4 vCPUs (Intel Xeon).", "BoltzTraP2, band interpolation and search for valleys (14 atoms, 12 bands, 139 irreducible k-points): 2 s on 4 vCPUs (Intel Xeon).", "Together these used 17 vCPU-minutes."]}}